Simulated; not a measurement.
{"material": "monolayer Bi₂Se₃ on Y(0001)", "family": "contacts to monolayer semiconductors", "design": {"channel": "Bi2Se3", "contact": "Y", "face": null}, "system": "monolayer Bi₂Se₃ on Y(0001)", "channel": "Bi₂Se₃", "contact": "Y", "contact_structure": "hcp", "contact_face": "(0001)", "method": "One unstrained sheet on a slab of the contact, relaxed in r²SCAN+rVV10 by our DFT code, with 0.1 eV of Gaussian smearing, from a structure that the learned potential PET-MAD had chosen and relaxed. The Fermi level and the electrostatic potential are from r²SCAN+rVV10 single points in our DFT code. The work of separation is from r²SCAN+rVV10 single points on the whole and its two parts, in our DFT code. The free sheet's HSE06 band edges, from our DFT code, with spin–orbit shifts from HSE06 runs with and without the coupling in our DFT code, are placed by the electrostatic potential at the sheet's innermost atoms. The values are the cells' weighted mean. The check against measurements used spin–orbit shifts from r²SCAN+rVV10 in VASP, and wasn't repeated with the shifts that are used here.", "check_against_measurements": {"summary": "Against published spectra of 18 monolayers on clean conductors (such as those of Bruix et al.), hole barriers were 0.20 eV off (root mean square, and 0.64 at worst), and the change from one channel to another 0.13 eV off, while three monolayer transistors' electron barriers (Xing et al. and Liu et al.) were 0.16 to 0.63 eV under the calculated ones. The change from one contact to another is much less sure: in those spectra it was 0.23 eV off, no better than predicting no change (0.20), and in devices, mostly of thicker flakes that were calculated as one sheet, it was 0.34 eV off against 0.42, a gain that rests on one laboratory's series, with only 5 of 14 large calculated changes measured at half their size or more. One more measured contact gave no result, as its relaxation didn't settle. A later comparison, with one spectrum each of MoSSe, WSSe, PtTe₂, phosphorene, arsenene and PbI₂ (such as that of Sakano et al.), was worse: their hole barriers were 0.38 eV off (0.73 for phosphorene), and a change of channel 0.41 eV, against 0.73 for predicting none. Beyond those, only the dichalcogenides of Mo and W, PtSe₂, InSe and GaSe were compared. The other properties, the metallic compounds and most of the other contacts weren't.", "properties": {"electron barrier": {"bar": "missed, with an error of 0.23 eV in a change of contact in spectra, against 0.20 for predicting no change, though it met the bar in devices and, over all the spectra, for a change of channel", "least_change_taken_as_resolved": "0.45 eV"}, "hole barrier": {"bar": "missed, with an error of 0.23 eV in a change of contact in spectra, against 0.20 for predicting no change, though it met the bar in devices and, over all the spectra, for a change of channel", "least_change_taken_as_resolved": "0.45 eV"}}, "failed": {"a barrier's change between two contacts, against spectra": "an error in a change of 0.23 eV, against a bar of 0.40 and 0.20 for predicting no change, though it beat that against devices"}}, "limits": "This is an ideal, clean and static contact to an undoped sheet, unlike a metal that is evaporated straight onto one. The free sheet's edges are moved rigidly, which leaves out the contact's screening of the gap and the mixing of their states. Barriers read from transistors can be far lower. Only pure Fe, Co and Ni have spin, and no charge density wave is looked for, though a contact's free top layer can relax into one. The sheet can shift one thin slab's work function by up to about 0.3 eV.", "caution": "Some of these results are doubtful; see the notes after them.", "definitions": "The electron barrier is the sheet's conduction edge less the Fermi level, and the hole barrier the Fermi level less its valence edge. The spacing is between the two facing planes of atoms. The work of separation parts the two without letting either relax.", "free_sheet": {"structure": "quintuple layer", "lattice_A": [4.129, 4.129], "ionisation_energy_eV": 6.283, "electron_affinity_eV": 5.511}, "values": {"electron_barrier_eV": -0.829, "hole_barrier_eV": 1.601, "work_function_of_slab_underside_eV": 3.368, "vacuum_level_change_on_adding_sheet_eV": 1.419, "rigid_work_of_separation_J_per_m2": 5.24, "spacing_between_outer_planes_A": 1.864}, "cells": [{"contact_thickness": "4 planes", "contact_strains": [-0.0073, -0.0073], "area_A2": 103.38, "weight": 0.5, "values": {"electron_barrier_eV": -0.825, "hole_barrier_eV": 1.597, "work_function_of_slab_underside_eV": 3.371, "vacuum_level_change_on_adding_sheet_eV": 1.422, "rigid_work_of_separation_J_per_m2": 5.234, "spacing_between_outer_planes_A": 1.863}, "largest_force_eV_per_A": 0.023, "structure_from_learned_potential": {"cell_A": [[-2.065, 10.729, 0.0], [-8.259, -7.152, 0.0], [0.0, 0.0, 32.992]], "symbols": ["Bi", "Bi", "Se", "Se", "Se", "Bi", "Bi", "Se", "Se", "Se", "Bi", "Bi", "Se", "Se", "Se", "Bi", "Bi", "Se", "Se", "Se", "Bi", "Bi", "Se", "Se", "Se", "Bi", "Bi", "Se", "Se", "Se", "Bi", "Bi", "Se", "Se", "Se", "Y", "Y", "Y", "Y", "Y", "Y", "Y", "Y", "Y", "Y", "Y", "Y", "Y", "Y", "Y", "Y", "Y", "Y", "Y", "Y", "Y", "Y", "Y", "Y", "Y", "Y", "Y", "Y", "Y", "Y", "Y", "Y", "Y", "Y", "Y", "Y"], "positions_A": [[-11.819, 2.236, 24.244], [-9.104, 5.049, 20.043], [-11.917, 4.642, 22.288], [-12.399, 3.166, 17.56], [-9.73, 3.291, 25.952], [-13.813, 5.785, 24.267], [-11.742, 7.79, 19.815], [-13.933, 8.332, 22.472], [-15.091, 6.642, 17.59], [-11.892, 7.051, 25.854], [-9.701, 5.762, 24.431], [-8.734, 8.088, 20.072], [-9.779, 8.127, 22.607], [-9.538, 5.925, 17.223], [-7.795, 6.957, 25.978], [-11.891, 9.439, 24.388], [-9.558, 11.796, 20.051], [-11.657, 11.855, 22.029], [-12.081, 8.799, 17.249], [-9.709, 10.522, 25.992], [-5.644, 5.791, 24.358], [-2.992, 6.656, 20.593], [-5.632, 8.198, 22.316], [-5.646, 6.622, 17.403], [-3.622, 7.063, 25.918], [-7.75, 9.305, 24.324], [-5.582, 10.5, 20.901], [-7.684, 11.6, 22.279], [-7.921, 10.6, 17.457], [-5.471, 10.623, 25.813], [-9.745, 12.904, 24.515], [-8.388, 14.646, 20.072], [-9.802, 15.261, 22.52], [-11.062, 12.584, 17.515], [-7.709, 14.174, 25.902], [-1.278, 7.192, 15.43], [-4.112, 4.909, 15.71], [-0.757, 3.55, 15.306], [-6.826, 2.226, 15.846], [-3.653, 1.106, 15.975], [0.019, 0.036, 15.834], [-6.261, -1.368, 15.178], [-4.838, 8.443, 15.58], [-7.459, 5.941, 15.439], [-8.259, -1.589, 12.608], [-2.753, 3.179, 12.608], [-7.571, -5.166, 12.608], [-5.506, 0.795, 12.608], [-2.065, -0.397, 12.608], [-8.947, 1.987, 12.608], [-4.818, -2.782, 12.608], [-3.441, 6.755, 12.608], [-6.194, 4.371, 12.608], [-1.376, 7.152, 9.751], [-4.13, 4.768, 9.751], [-0.688, 3.576, 9.751], [-6.882, 2.384, 9.751], [-3.441, 1.192, 9.751], [0.0, 0.0, 9.751], [-6.194, -1.192, 9.751], [-4.818, 8.344, 9.751], [-7.571, 5.96, 9.751], [-8.259, -1.589, 7.0], [-2.753, 3.179, 7.0], [-7.571, -5.166, 7.0], [-5.506, 0.795, 7.0], [-2.065, -0.397, 7.0], [-8.947, 1.987, 7.0], [-4.818, -2.782, 7.0], [-3.441, 6.755, 7.0], [-6.194, 4.371, 7.0]]}, "structure_after_dft": {"cell_A": [[-2.065, 10.729, 0.0], [-8.259, -7.152, 0.0], [0.0, 0.0, 32.992]], "symbols": ["Bi", "Bi", "Se", "Se", "Se", "Bi", "Bi", "Se", "Se", "Se", "Bi", "Bi", "Se", "Se", "Se", "Bi", "Bi", "Se", "Se", "Se", "Bi", "Bi", "Se", "Se", "Se", "Bi", "Bi", "Se", "Se", "Se", "Bi", "Bi", "Se", "Se", "Se", "Y", "Y", "Y", "Y", "Y", "Y", "Y", "Y", "Y", "Y", "Y", "Y", "Y", "Y", "Y", "Y", "Y", "Y", "Y", "Y", "Y", "Y", "Y", "Y", "Y", "Y", "Y", "Y", "Y", "Y", "Y", "Y", "Y", "Y", "Y", "Y"], "positions_A": [[-11.782, 2.245, 24.068], [-9.17, 4.767, 19.972], [-11.864, 4.652, 22.175], [-12.328, 3.209, 17.647], [-9.731, 3.25, 25.776], [-13.786, 5.764, 24.186], [-11.794, 7.678, 19.76], [-13.953, 8.316, 22.352], [-14.856, 6.696, 17.69], [-11.887, 7.057, 25.752], [-9.684, 5.812, 24.328], [-8.774, 7.787, 20.011], [-9.734, 8.156, 22.555], [-9.456, 6.0, 17.279], [-7.75, 6.985, 25.877], [-11.86, 9.459, 24.237], [-9.48, 11.704, 19.844], [-11.712, 11.78, 22.06], [-11.886, 8.837, 17.258], [-9.686, 10.53, 25.804], [-5.614, 5.825, 24.24], [-2.994, 6.649, 20.52], [-5.623, 8.188, 22.1], [-5.606, 6.588, 17.513], [-3.601, 7.08, 25.765], [-7.674, 9.329, 24.2], [-5.525, 10.526, 20.718], [-7.613, 11.607, 22.161], [-7.739, 10.662, 17.742], [-5.456, 10.637, 25.724], [-9.723, 12.93, 24.301], [-8.342, 14.547, 19.972], [-9.809, 15.304, 22.443], [-11.103, 12.518, 17.573], [-7.692, 14.178, 25.74], [-1.286, 7.242, 15.403], [-4.02, 4.939, 15.728], [-0.736, 3.527, 15.303], [-6.746, 2.263, 16.066], [-3.569, 1.141, 15.984], [0.077, 0.071, 15.874], [-6.29, -1.359, 15.461], [-4.817, 8.451, 15.695], [-7.387, 5.955, 15.479], [-8.259, -1.589, 12.695], [-2.753, 3.179, 12.695], [-7.571, -5.166, 12.695], [-5.506, 0.795, 12.695], [-2.065, -0.397, 12.695], [-8.947, 1.987, 12.695], [-4.818, -2.782, 12.695], [-3.441, 6.755, 12.695], [-6.194, 4.371, 12.695], [-1.376, 7.152, 9.848], [-4.13, 4.768, 9.848], [-0.688, 3.576, 9.848], [-6.882, 2.384, 9.848], [-3.441, 1.192, 9.848], [0.0, 0.0, 9.848], [-6.194, -1.192, 9.848], [-4.818, 8.344, 9.848], [-7.571, 5.96, 9.848], [-8.259, -1.589, 7.041], [-2.753, 3.179, 7.041], [-7.571, -5.166, 7.041], [-5.506, 0.795, 7.041], [-2.065, -0.397, 7.041], [-8.947, 1.987, 7.041], [-4.818, -2.782, 7.041], [-3.441, 6.755, 7.041], [-6.194, 4.371, 7.041]]}}, {"contact_thickness": "5 planes", "contact_strains": [-0.0073, -0.0073], "area_A2": 103.38, "weight": 0.5, "values": {"electron_barrier_eV": -0.834, "hole_barrier_eV": 1.605, "work_function_of_slab_underside_eV": 3.365, "vacuum_level_change_on_adding_sheet_eV": 1.417, "rigid_work_of_separation_J_per_m2": 5.246, "spacing_between_outer_planes_A": 1.866}, "largest_force_eV_per_A": 0.01, "structure_from_learned_potential": {"cell_A": [[-2.065, 10.729, 0.0], [-8.259, -7.152, 0.0], [0.0, 0.0, 35.857]], "symbols": ["Bi", "Bi", "Se", "Se", "Se", "Bi", "Bi", "Se", "Se", "Se", "Bi", "Bi", "Se", "Se", "Se", "Bi", "Bi", "Se", "Se", "Se", "Bi", "Bi", "Se", "Se", "Se", "Bi", "Bi", "Se", "Se", "Se", "Bi", "Bi", "Se", "Se", "Se", "Y", "Y", "Y", "Y", "Y", "Y", "Y", "Y", "Y", "Y", "Y", "Y", "Y", "Y", "Y", "Y", "Y", "Y", "Y", "Y", "Y", "Y", "Y", "Y", "Y", "Y", "Y", "Y", "Y", "Y", "Y", "Y", "Y", "Y", "Y", "Y", "Y", "Y", "Y", "Y", "Y", "Y", "Y", "Y", "Y"], "positions_A": [[-11.776, 2.266, 27.109], [-9.062, 5.087, 22.908], [-11.879, 4.67, 25.154], [-12.399, 3.165, 20.422], [-9.686, 3.324, 28.814], [-13.773, 5.809, 27.136], [-11.681, 7.825, 22.699], [-13.894, 8.362, 25.344], [-15.086, 6.64, 20.451], [-11.846, 7.073, 28.722], [-9.661, 5.791, 27.287], [-8.673, 8.124, 22.928], [-9.748, 8.153, 25.455], [-9.543, 5.93, 20.088], [-7.758, 6.988, 28.84], [-11.848, 9.463, 27.259], [-9.533, 11.825, 22.924], [-11.619, 11.881, 24.912], [-12.088, 8.801, 20.122], [-9.663, 10.552, 28.857], [-5.6, 5.824, 27.226], [-2.948, 6.684, 23.465], [-5.585, 8.227, 25.178], [-5.653, 6.624, 20.268], [-3.574, 7.091, 28.787], [-7.711, 9.331, 27.183], [-5.544, 10.531, 23.766], [-7.64, 11.638, 25.146], [-7.921, 10.595, 20.318], [-5.442, 10.641, 28.676], [-9.698, 12.934, 27.383], [-8.354, 14.669, 22.939], [-9.756, 15.295, 25.385], [-11.055, 12.592, 20.391], [-7.662, 14.208, 28.769], [-1.27, 7.196, 18.309], [-4.113, 4.915, 18.576], [-0.761, 3.557, 18.174], [-6.823, 2.229, 18.713], [-3.65, 1.105, 18.835], [0.022, 0.037, 18.702], [-6.259, -1.365, 18.036], [-4.84, 8.443, 18.445], [-7.465, 5.944, 18.303], [-8.259, -1.589, 15.476], [-2.753, 3.179, 15.476], [-7.571, -5.166, 15.476], [-5.506, 0.795, 15.476], [-2.065, -0.397, 15.476], [-8.947, 1.987, 15.476], [-4.818, -2.782, 15.476], [-3.441, 6.755, 15.476], [-6.194, 4.371, 15.476], [-1.376, 7.152, 12.625], [-4.13, 4.768, 12.625], [-0.688, 3.576, 12.625], [-6.882, 2.384, 12.625], [-3.441, 1.192, 12.625], [0.0, 0.0, 12.625], [-6.194, -1.192, 12.625], [-4.818, 8.344, 12.625], [-7.571, 5.96, 12.625], [-8.259, -1.589, 9.746], [-2.753, 3.179, 9.746], [-7.571, -5.166, 9.746], [-5.506, 0.795, 9.746], [-2.065, -0.397, 9.746], [-8.947, 1.987, 9.746], [-4.818, -2.782, 9.746], [-3.441, 6.755, 9.746], [-6.194, 4.371, 9.746], [-1.376, 7.152, 7.0], [-4.13, 4.768, 7.0], [-0.688, 3.576, 7.0], [-6.882, 2.384, 7.0], [-3.441, 1.192, 7.0], [0.0, 0.0, 7.0], [-6.194, -1.192, 7.0], [-4.818, 8.344, 7.0], [-7.571, 5.96, 7.0]]}, "structure_after_dft": {"cell_A": [[-2.065, 10.729, 0.0], [-8.259, -7.152, 0.0], [0.0, 0.0, 35.857]], "symbols": ["Bi", "Bi", "Se", "Se", "Se", "Bi", "Bi", "Se", "Se", "Se", "Bi", "Bi", "Se", "Se", "Se", "Bi", "Bi", "Se", "Se", "Se", "Bi", "Bi", "Se", "Se", "Se", "Bi", "Bi", "Se", "Se", "Se", "Bi", "Bi", "Se", "Se", "Se", "Y", "Y", "Y", "Y", "Y", "Y", "Y", "Y", "Y", "Y", "Y", "Y", "Y", "Y", "Y", "Y", "Y", "Y", "Y", "Y", "Y", "Y", "Y", "Y", "Y", "Y", "Y", "Y", "Y", "Y", "Y", "Y", "Y", "Y", "Y", "Y", "Y", "Y", "Y", "Y", "Y", "Y", "Y", "Y", "Y"], "positions_A": [[-11.757, 2.277, 26.92], [-9.152, 4.782, 22.823], [-11.84, 4.681, 25.026], [-12.33, 3.197, 20.495], [-9.706, 3.284, 28.624], [-13.761, 5.796, 27.033], [-11.77, 7.702, 22.615], [-13.928, 8.349, 25.2], [-14.854, 6.691, 20.54], [-11.858, 7.088, 28.602], [-9.657, 5.844, 27.173], [-8.749, 7.8, 22.851], [-9.704, 8.188, 25.398], [-9.458, 6.0, 20.132], [-7.725, 7.013, 28.725], [-11.831, 9.486, 27.087], [-9.468, 11.708, 22.704], [-11.687, 11.82, 24.894], [-11.892, 8.829, 20.102], [-9.658, 10.557, 28.653], [-5.586, 5.855, 27.089], [-2.966, 6.678, 23.362], [-5.595, 8.221, 24.945], [-5.61, 6.582, 20.358], [-3.572, 7.107, 28.613], [-7.647, 9.36, 27.048], [-5.504, 10.56, 23.569], [-7.589, 11.641, 25.022], [-7.736, 10.659, 20.587], [-5.428, 10.668, 28.573], [-9.697, 12.961, 27.15], [-8.324, 14.557, 22.82], [-9.779, 15.33, 25.293], [-11.096, 12.511, 20.431], [-7.666, 14.209, 28.589], [-1.288, 7.239, 18.254], [-4.024, 4.934, 18.571], [-0.73, 3.526, 18.148], [-6.743, 2.257, 18.913], [-3.564, 1.139, 18.829], [0.08, 0.068, 18.732], [-6.283, -1.356, 18.302], [-4.815, 8.441, 18.538], [-7.394, 5.954, 18.323], [-8.259, -1.589, 15.55], [-2.753, 3.179, 15.55], [-7.571, -5.166, 15.55], [-5.506, 0.795, 15.55], [-2.065, -0.397, 15.55], [-8.947, 1.987, 15.55], [-4.818, -2.782, 15.55], [-3.441, 6.755, 15.55], [-6.194, 4.371, 15.55], [-1.376, 7.152, 12.716], [-4.13, 4.768, 12.716], [-0.688, 3.576, 12.716], [-6.882, 2.384, 12.716], [-3.441, 1.192, 12.716], [0.0, 0.0, 12.716], [-6.194, -1.192, 12.716], [-4.818, 8.344, 12.716], [-7.571, 5.96, 12.716], [-8.259, -1.589, 9.85], [-2.753, 3.179, 9.85], [-7.571, -5.166, 9.85], [-5.506, 0.795, 9.85], [-2.065, -0.397, 9.85], [-8.947, 1.987, 9.85], [-4.818, -2.782, 9.85], [-3.441, 6.755, 9.85], [-6.194, 4.371, 9.85], [-1.376, 7.152, 7.047], [-4.13, 4.768, 7.047], [-0.688, 3.576, 7.047], [-6.882, 2.384, 7.047], [-3.441, 1.192, 7.047], [0.0, 0.0, 7.047], [-6.194, -1.192, 7.047], [-4.818, 8.344, 7.047], [-7.571, 5.96, 7.047]]}}], "notes_on_the_results": {"notes": ["in the first cell, the contact's top atoms have rearranged, by up to 0.43 Å over the learned potential's relaxation and DFT's, while the slab's underside was held flat, so the barriers and the step in the vacuum level include any change that this makes in the contact", "in the second cell, the contact's top atoms have rearranged, by up to 0.43 Å over the learned potential's relaxation and DFT's, while the slab's underside was held flat, so the barriers and the step in the vacuum level include any change that this makes in the contact", "in the slab's own method the sheet's conduction edge lies at −0.32 eV from the Fermi level, so with 0.1 eV of smearing electrons enter that band and hold the Fermi level there; the electron barrier uses HSE06's edge with its spin–orbit shift, which lies at −0.51 eV from that one", "a negative electron barrier means that there is none, and its size is overstated, by up to 0.51 eV, since in the slab's own method, which has no spin–orbit coupling, that band begins to fill so much later", "a bond in the sheet has changed by over 10%, so the barriers only say where the free sheet's edges would lie"]}, "run_times": ["starting structure from the learned potential PET-MAD, 2 runs (71 to 80 atoms): 70 to 88 s each on 16 vCPUs (AMD EPYC).", "r²SCAN+rVV10 relaxation in our DFT code, 2 runs (71 to 80 atoms): 734 to 1,013 s each on 16 vCPUs (AMD EPYC).", "r²SCAN+rVV10 single point in our DFT code, 2 runs (71 to 80 atoms): 120 to 248 s each on 60 vCPUs (AMD EPYC, Intel Xeon).", "r²SCAN+rVV10 single points on the whole and its two parts in our DFT code, 2 runs (71 to 80 atoms): 218 to 277 s each on 16 vCPUs (AMD EPYC).", "HSE06 run on the free sheet of Bi₂Se₃ for its spin–orbit shifts, without the coupling, started from r²SCAN, in our DFT code (5 atoms): 58 s on 16 vCPUs (Intel Xeon).", "HSE06 run on the free sheet of Bi₂Se₃ for its spin–orbit shifts, with the coupling, started from r²SCAN, in our DFT code (5 atoms): 725 s on 16 vCPUs (Intel Xeon)."]}